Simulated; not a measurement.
{"formula": "UB4", "space_group": "P4/mbm", "property": "magnetic ground state among collinear orders", "method": {"name": "r²SCAN", "program": "dft", "known_error": "On compounds of Ce, Yb and the actinides in our tests, it told rightly whether a magnet has a net moment or is an antiferromagnet in 29 of 41, and gave moments to 30 of 43 that have no magnetic order."}, "notes": ["The moments are spins alone, and a site's is that within a sphere whose radius is about 0.4 of its atom's shortest bond.", "The values with spin–orbit coupling rest on a further run, with no atom moved and the spins started along c. All the others leave it out.", "A partly filled 5f shell has several states in r²SCAN, and a calculation can end in one that is up to 0.1 eV per atom above the lowest, with another gap and another ranking of the magnetic orders. In our tests, r²SCAN's volumes for metals with moments on uranium ran from 4% too small to 7% too large.", "The moments on uranium are the spins alone, without the orbital moment, which opposes the spin and is usually as large or larger. The real moments on uranium, and their order, may be quite different, and in many such metals they vanish.", "The fillings of the 5f orbitals in these states weren't compared, so some of the difference between them may not be a coupling of the spins.", "DFT can miss strong correlation in the 5f bands of uranium, so the real states at the Fermi level may be quite different.", "r²SCAN can give a metal moments that are too large, or that the real one lacks, and can choose the wrong order."], "caution": "Some of these results are doubtful; see the notes after them.", "values": {"magnetic_order": "antiferromagnetic", "kind_of_order_is_decided_in_this_method": true, "net_moment_μB_per_formula_unit": 0.0, "site_moments_μB": {"U": [1.85, -1.85]}, "with_spin_orbit": {"sizes_of_spin_moments_μB": {"U": 1.59}}, "without_it_on_the_same_k_points": {"sizes_of_spin_moments_μB": {"U": 1.85}}, "list_of_orders": [{"order": "the ground state's order (spins opposed in half of the U–U pairs at 3.65 Å, all at 3.76 Å and none at 4.01 Å)", "energy_meV_per_magnetic_atom": -36}, {"order": "spins opposed in half of the U–U pairs at 3.65 Å, all at 3.76 Å and all at 4.01 Å", "energy_meV_per_magnetic_atom": -30}, {"order": "spins opposed in none of the U–U pairs at 3.65 Å, none at 3.76 Å and all at 4.01 Å", "energy_meV_per_magnetic_atom": -28}, {"order": "spins opposed in all of the U–U pairs at 3.65 Å, none at 3.76 Å and all at 4.01 Å", "energy_meV_per_magnetic_atom": -21}, {"order": "parallel spins", "energy_meV_per_magnetic_atom": 0}]}, "structure": {"cell": {"a": 7.096, "c": 4.013}, "sites": [["U", "4g", 0.1887, 0.6887, 0], ["B", "4e", 0, 0, 0.2004], ["B", "4h", 0.4122, 0.9122, 0.5], ["B", "8j", 0.0377, 0.1774, 0.5]], "relaxed_in": "r²SCAN", "starting_structure": "a measured one from the Crystallography Open Database"}, "ground_state": {"method": "r²SCAN", "program": "dft", "energy_above_hull_meV_per_atom": 0}, "notes_on_the_results": {"notes": ["By their coarse meshes of k-points, the list's energies can be several meV off.", "Spins are opposed in half of the U–U pairs at 3.65 Å and in all at 3.79 Å. The spins form alternating (101) layers, 1.7 Å apart.", "This is the lowest state found from 12 collinear starts. The list's distances and energies, per U, are from rougher runs with fewer k-points, on the structure relaxed from parallel spins. With the two compared states relaxed and with the full k-points, this state lies 47 meV per U below parallel spins. The list leaves out further states, from −3.1 up.", "In its magnetic order, a distortion strains the crystal by up to 0.2% and shifts atoms by up to 0.01 Å, which is averaged out in the structure that is given.", "Spin–orbit coupling takes the ground state's density of states at the Fermi level from 0.11 to 0.22 per eV per atom."]}}